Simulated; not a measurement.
{"formula": "K4B10O15(OH)4", "space_group": "C2/c", "property": "point defect", "of": {"defect": "N on O's site", "site": ["O", "8f", 0.1739, 0.4949, 0.0317]}, "method": {"name": "HSE06 supercell at one k-point, with the atoms held where r²SCAN left them after a search in PBEsol, and corrected for its size", "program": "VASP 6.6.1, with our DFT code for the band gap and the permittivities, and pydefect 0.10.1 for the correction"}, "notes": ["The remaining notes are on the crystal's structure and ground state.", "The gap in r²SCAN is typically 20 to 30% too narrow, by our tests."], "caution": "Some of these results are doubtful; see the notes after them.", "values": {"stable_charges": null, "transition_levels": null}, "structure": {"cell": {"a": 18.021, "b": 6.852, "c": 13.239, "beta": 95.19}, "sites": [["K", "8f", 0.0611, 0.1333, 0.4326], ["K", "8f", 0.2162, 0.3907, 0.347], ["H", "8f", 0.0625, 0.3428, 0.2239], ["H", "8f", 0.1684, 0.0912, 0.8451], ["B", "8f", 0.036, 0.34, 0.83], ["B", "8f", 0.0828, 0.1569, 0.6879], ["B", "8f", 0.109, 0.3909, 0.9977], ["B", "8f", 0.1303, 0.1645, 0.1453], ["B", "8f", 0.2259, 0.4038, 0.0993], ["O", "4e", 0, 0.5392, 0.25], ["O", "8f", 0.019, 0.2063, 0.6299], ["O", "8f", 0.0731, 0.4598, 0.9104], ["O", "8f", 0.0887, 0.2327, 0.0495], ["O", "8f", 0.0939, 0.2267, 0.233], ["O", "8f", 0.0957, 0.2191, 0.7866], ["O", "8f", 0.136, 0.0474, 0.6455], ["O", "8f", 0.1739, 0.4949, 0.0317], ["O", "8f", 0.2049, 0.0123, 0.8883], ["O", "8f", 0.2089, 0.2414, 0.1503]], "relaxed_in": "r²SCAN", "starting_structure": "a measured one from the Crystallography Open Database"}, "ground_state": {"method": "r²SCAN", "program": "our DFT code", "energy_above_hull_meV_per_atom": 0, "magnetic_order": "none"}, "notes_on_the_results": {"notes": ["Charges from +1 to −1 were calculated, in a supercell of 148 atoms whose images lie 9.6 Å apart. There, at one mean-value k-point, away from Γ, VASP relaxed eleven defect structures with PBEsol, and then, with r²SCAN, the best at each charge that the defect held. A relaxation stops, often at its first step in the second functional, once it is predicted to gain under 4 meV more in the first or 8 meV in the second, and that gain is counted. One that runs out of steps may have up to 50 meV left. The size correction (after Kumagai and Oba) uses a static permittivity of 4.8 to 5.6 by axis. Of three sites it is on the one that is lowest at a charge of −1, by 0.09 and 0.69 eV in PBEsol. Its other charges were started only there, and on another site its levels may differ. Of the ten sites that O has, only three were calculated.", "VASP then ran HSE06 on three of the defect's structures and on the perfect cell, with the atoms held. Those are the states that were stable in r²SCAN or might become so, and the hybrid hasn't tested any other charge. The valence-band top is the perfect cell's highest level, moved by r²SCAN's step from its k-point to the true top, and the gap of 7.0 eV is HSE06's by our DFT code.", "Its levels in HSE06 aren't settled, since not every run finished soundly.", "Counting from the valence-band top, the study from r²SCAN's energies, in the same gap, has (0/−1) at 2.94 eV.", "These further numbers aren't settled. By HSE06's own states, at 0 and −1, (0/−1) lies 2.87 eV above the valence-band top."], "on_the_method": {"known_error": "Only two deep acceptors' levels were checked, which were 0.06 and 0.13 eV deeper than measured."}}, "run_times": {"this_property": ["Our DFT code, r²SCAN single point (74 atoms, 15 k-points): 25 s on 16 vCPUs (Intel Xeon).", "Our DFT code, HSE06 single point with band energies (74 atoms, 9 k-points, bands at 1 k-point): 3.9 min on 32 vCPUs (Intel Xeon).", "Our DFT code, r²SCAN single point with band energies (74 atoms, 30 k-points, bands at 4 k-points): 21 s on 16 vCPUs (Intel Xeon).", "Our DFT code, r²SCAN DFPT Γ-point phonons, permittivity and Born charges with their ground state (74 atoms, 15 k-points, further k-points of its own for the field's response): 6.8 min on 16 vCPUs (Intel Xeon).", "pydefect, finite-size charge corrections, 11 runs: 1 to 4 s each on 4 vCPUs, summing to 26 s.", "Its runs, timed or not, include those on the perfect crystal, and the semilocal search for the defect's structures."]}}